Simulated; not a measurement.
{"formula": "Pb3P2S8", "space_group": "P2_13", "property": "surface energy and band edges", "of": {"face": "(1 1 0)", "termination": "half a plane of Pb2S4, with S at 0.14 Å beneath it as cut"}, "method": {"name": "r²SCAN+rVV10 on a slab, with HSE06 for the band edges that are marked so", "program": "dft", "known_error": "In our tests on ten faces, ionisation energies were on average 0.4 eV off in HSE06 and 0.8 in r²SCAN, and up to 1.1 and 1.7 too low (MgO), and seven faces' affinities 0.3 and 0.4 eV off on average, and up to 0.9 and 1.2; the surface energy is untested."}, "notes": ["The band edges are the crystal's own, and leave out the face's states in the gap.", "The cut leaves half of one plane on each side, and a face that ends in a whole plane can have very different values.", "The cut breaks 5.9 Pb–S (2.96 to 3.15 Å) and 1.2 P–S (2.04 Å) bonds per nm², for the two new faces together.", "The slab is bare and stoichiometric. A learned potential (PET-OMat) chose its cut and starting positions, from which r²SCAN+rVV10 relaxed it, with its middle held. A reconstruction may have been missed.", "The remaining notes are on the crystal's structure and ground state.", "The gap in r²SCAN+rVV10 is typically 20 to 30% too narrow, by our tests.", "With spin–orbit coupling a gap in r²SCAN+rVV10 is usually too narrow, so it needn't be nearer the real one than the gap without."], "caution": "Some of these results are doubtful; see the notes after them.", "values": {"surface_energy_J_per_m2": 0.39, "ionisation_energy_eV": 6.07, "electron_affinity_eV": 3.59, "ionisation_energy_hse06_eV": 6.39, "electron_affinity_hse06_eV": 3.39, "gap_at_face_eV": 1.82, "empty_surface_states_below_conduction_bottom_eV": 0.65, "tensile_surface_stress_averaged_over_directions_N_per_m": 0.1, "outer_atoms_move_out_from_slab_middle_A": {"S": 0.04, "Pb": -0.43}}, "structure": {"cell": {"a": 10.931}, "sites": [["Pb", "12b", 0.0071, 0.2753, 0.8878], ["P", "4a", 0.4014, 0.4014, 0.4014], ["P", "4a", 0.6765, 0.6765, 0.6765], ["S", "4a", 0.2936, 0.2936, 0.2936], ["S", "4a", 0.7864, 0.7864, 0.7864], ["S", "12b", 0.0081, 0.745, 0.342], ["S", "12b", 0.0197, 0.701, 0.0377]], "relaxed_in": "r²SCAN+rVV10", "starting_structure": "a calculated one from the Materials Project", "slab": {"atoms": 156, "thickness_A": 23.2, "surface_cell": {"a": 10.93, "b": 15.46, "gamma": 90.0}}}, "ground_state": {"method": "r²SCAN+rVV10", "program": "dft", "energy_above_hull_meV_per_atom": 0, "magnetic_order": "none"}, "notes_on_the_results": {"notes": ["Relaxing moves Pb atoms by up to 1.2 Å, so the values are of a face that has rearranged, and may no longer end as it was cut.", "The values leave out spin–orbit coupling, which takes the crystal's gap from 2.47 to 2.07 eV, and can move both band edges.", "Another cut of this face gives 0.37 J/m².", "The remaining notes are on the crystal's structure and ground state.", "The ground state's band edges weren't searched for again with spin–orbit coupling, so its gap with that may be too wide."]}, "run_times": {"this_property": ["The learned potential PET-OMat, first guess at the structure, which DFT may not use (52 atoms): 9 s on 4 vCPUs (AMD EPYC).", "The learned potential PET-OMat, screening and relaxations of candidate slabs, 5 runs: from 10 s (at most 128 atoms) to 5.3 min (at most 200 atoms, 4 faces) on 16 vCPUs (Intel Xeon), summing to 15 min.", "r²SCAN+rVV10 relaxation in a fixed cell, 10 runs (cell with vacuum): from 95 s (52 atoms, 4 k-points, 9 steps) to 10 min (156 atoms, 4 k-points, 11 steps) on 16 vCPUs (Intel Xeon), summing to 57 min.", "r²SCAN+rVV10 single point, 16 runs: from 18 s (52 atoms, 12 k-points) to 4.7 min (260 atoms, 2 k-points, cell with vacuum) on 16 vCPUs, summing to 24 min.", "r²SCAN+rVV10 single point with band energies, 7 runs: from 12 s (52 atoms, 2×2×2 k-mesh, bands at 1 k-point) to 15 min (260 atoms, 2 k-points, bands at 9 k-points, cell with vacuum) on 16 vCPUs (Intel Xeon), summing to 48 min.", "HSE06 single point with band energies (52 atoms, 4 k-points, bands at 3 k-points): 93 s on 32 vCPUs (Intel Xeon).", "HSE06 single point, 3 runs (cell with vacuum): from 2.5 min (52 atoms, 4 k-points) to 7.2 min (104 atoms, 2 k-points) on 16 vCPUs (Intel Xeon), summing to 14 min.", "Together these used 43 vCPU-hours.", "These runs were for 5 cuts of its faces together."]}}